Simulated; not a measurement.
{"formula": "ZrV5P3", "space_group": "P2_1/m", "property": "relaxed structure and formation energy", "method": {"name": "r²SCAN", "program": "dft", "known_error": "On magnetic metals in our tests, it missed measured formation enthalpies by 0.08 eV per atom and volumes by 2% on average. Its competing phases and elements may have used any of our builds. Put on one zero, their energies agreed within 0.13 meV per atom in nine of ten, but about one magnetic run in fifty ended in another state."}, "notes": ["A learned potential took the relaxation's first steps, and DFT finished it. No distortion of lower symmetry was looked for, except any that an order of spins or orbitals brings, so the crystal may be unstable against one.", "The hull is built from a list of measured and predicted phases of these elements, in the same method. Most of those were relaxed by a learned potential and then loosely by DFT, which in a few left the potential's cell as it was.", "In our tests the cohesive energies of 22 transition metals missed by 0.4 eV per atom on average, and a compound carries its elements' errors in proportion.", "The states at the Fermi level are averaged over about 0.1 eV.", "A label such as V1 counts that element's sites, in the structure's order.", "The formation energy is relative to ω-Zr (lower in r²SCAN than its usual form), bcc V and black P (measured enthalpies usually start from red P or else from white P, which lies higher).", "Our list of phases has no other structure of this formula, so none was compared."], "caution": "Some of these results are doubtful; see the notes after them.", "values": {"formation_energy_eV_per_atom": -0.99, "energy_above_hull_meV_per_atom": 2, "cohesive_energy_eV_per_atom": 5.35, "band_gap_eV": 0.0, "states_at_fermi_level_per_eV_per_atom": 0.43, "unenhanced_sommerfeld_coefficient_mJ_per_K2_per_mol_of_atoms": 1.0, "density_g_per_cm3": 5.96, "volume_Å3_per_atom": 13.59, "magnetic_order": "antiferromagnetic", "kind_of_order_is_decided_in_this_method": true, "net_moment_μB_per_formula_unit": 0.0, "dimensions_of_bonding": 3, "is_polar": false, "nearest_neighbours_Å": {"V–P": 2.36, "Zr–P": 2.73}, "neighbours": {"Zr": "6 P (2 at 2.73, 2 at 2.76 and 2 at 2.78 Å), 10 V at 3.10 to 3.38 Å and 2 Zr at 3.34 Å [ZrP₆ trigonal prism]", "V1": "4 P (2 at 2.37, 1 at 2.42 and 1 at 2.46 Å), 7 V (5 at 2.57 to 2.88 and 2 at 3.34 Å) and 3 Zr (2 at 3.10 and 1 at 3.38 Å) [VP₄ tetrahedron, angles 90 to 117°]", "V2": "4 P (2 at 2.39, 1 at 2.45 and 1 at 2.49 Å), 9 V (4 at 2.49 to 2.51 and 5 at 2.84 to 3.34 Å) and 1 Zr at 3.32 Å", "V3": "4 P (3 at 2.36 and 1 at 2.45 Å), 7 V (2 at 2.53, 3 at 2.87 to 2.88 and 2 at 3.34 Å) and 3 Zr (2 at 3.17 and 1 at 3.38 Å) [VP₄ tetrahedron, angles 90 to 117°]", "V4": "5 P (2 at 2.49, 2 at 2.58 and 1 at 2.61 Å) and 10 V at 2.75 to 3.34 Å", "V5": "4 P (2 at 2.41, 1 at 2.48 and 1 at 2.52 Å), 7 V (4 at 2.51 to 2.52 and 3 at 2.98 to 3.34 Å) and 3 Zr (2 at 3.10 and 1 at 3.34 Å)", "P1 and P2": "7 V at 2.36 to 2.58 Å and 2 Zr at 2.73 to 2.78 Å", "P3": "7 V at 2.36 to 2.61 Å and 2 Zr at 2.76 Å"}, "lowest_mixture_of_other_formulas": [{"formula": "Zr2V12P7", "space_group": "P-6", "share_of_atoms": 0.933, "formation_energy_eV_per_atom": -0.976, "structure_is_by_analogy": true}, {"formula": "ZrVP", "space_group": "Pnma", "share_of_atoms": 0.067, "formation_energy_eV_per_atom": -1.218, "structure_is_from": "the Materials Project"}], "energy_above_that_mixture_meV_per_atom": 2}, "structure": {"cell": {"a": 7.471, "b": 3.337, "c": 9.998, "beta": 101.01}, "sites": [["Zr", "2e", 0.188, 0.25, 0.2763], ["V", "2e", 0.0803, 0.25, 0.5895], ["V", "2e", 0.376, 0.25, 0.0006], ["V", "2e", 0.4651, 0.25, 0.5865], ["V", "2e", 0.6952, 0.25, 0.2338], ["V", "2e", 0.8716, 0.25, 0.9902], ["P", "2e", 0.0906, 0.25, 0.8328], ["P", "2e", 0.5708, 0.25, 0.8249], ["P", "2e", 0.7506, 0.25, 0.4992]], "relaxed_in": "r²SCAN", "before_relaxation": {"source": "a guess, made by putting other elements into another crystal's structure, and relaxing or resizing it with learned potentials", "space_group": "P2_1/m", "cell": {"a": 7.409, "b": 3.36, "c": 9.961, "beta": 100.8}, "sites": [["Zr", "2e", 0.1911, 0.25, 0.2782], ["V", "2e", 0.0808, 0.25, 0.59], ["V", "2e", 0.3762, 0.25, 0.0015], ["V", "2e", 0.4637, 0.25, 0.586], ["V", "2e", 0.6938, 0.25, 0.2331], ["V", "2e", 0.8714, 0.25, 0.9908], ["P", "2e", 0.0892, 0.25, 0.831], ["P", "2e", 0.5702, 0.25, 0.8235], ["P", "2e", 0.7508, 0.25, 0.4991]]}}, "notes_on_the_results": {"notes": ["Through its 6 P, Zr shares faces with 2 Zr, edges with 12 V, and corners with 18 V. Through their 4 P, V1, V3 and V5 each share edges with 3 Zr and 5 V, and corners with 2 Zr and 14 V (V–P–V 88 to 138°). Through its 4 P, V2 shares edges with 1 Zr and 7 V, and corners with 6 Zr and 10 V (V–P–V 88 to 135°). Through its 5 P, V4 shares edges with 2 Zr and 10 V, and corners with 6 Zr and 10 V (V–P–V 109 to 135°).", "The relaxed crystal is itself among the listed phases, one built by analogy with a form of ZrCr₅P₃.", "DFT often gives a metal weak moments that the real one lacks, so this one's may not be real."]}, "run_times": {"relaxation_and_ground_state": ["The learned potential PET-OMat, first guess at the structure, which DFT may not use (18 atoms): 13 s on 4 vCPUs (Intel Xeon).", "r²SCAN single point, 2 runs (18 atoms, 36 k-points, spin-polarised): 23 to 25 s each on 4 vCPUs (AMD EPYC).", "r²SCAN single point, 69 runs: from 6 s (18 atoms, 144 k-points, light settings) to 74 s (18 atoms, 378 k-points, spin-polarised) on 16 vCPUs (AMD EPYC), summing to 29 min.", "r²SCAN relaxation, 3 runs (18 atoms, 160 k-points): from 17 s (5 steps) to 54 s (spin-polarised, 5 steps) on 16 vCPUs (AMD EPYC), summing to 92 s.", "r²SCAN single point with band energies (18 atoms, 378 k-points, bands at 270 k-points, spin-polarised): 2.2 min on 16 vCPUs (AMD EPYC).", "Together these used 8.7 vCPU-hours."]}}